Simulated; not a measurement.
{"formula": "Na2NpVO6", "space_group": "C2/m", "property": "electric field gradients and quadrupole couplings", "method": {"name": "r²SCAN+U (U = 1 eV on Np and 1 eV on V)", "program": "dft", "known_error": "In our tests on 74 crystals, none a known magnet or with a U, 83 quadrupole couplings lay typically 10% from the measured ones, but small ones can be far off, and in four salts with nearly degenerate d orbitals Fe's Mössbauer splittings were mostly 1.6 to 3 times too large."}, "notes": ["The gradients are for atoms at rest. Vzz is the tensor's principal value of largest size. A coupling is the size of eQVzz/h, for the isotope's tabulated quadrupole moment Q (Stone, IAEA, INDC(NDS)-0833, 2021). A site's number counts its element's sites in the structure's order.", "Spin–orbit coupling is left out, which can move the gradients at and beside Np. In our tests it moved some heavy elements' by next to nothing, and Bi's in Bi₂Se₃ by over half.", "The gradients are those of the magnetic state, whose order, uneven filling of the orbitals or slight distortion can give a site a gradient or an asymmetry that the structure's symmetry forbids. Where it makes a site's atoms differ, the largest is given. An NQR line leaves out the hyperfine field of that order, which would split it.", "The remaining notes are on the crystal's structure and ground state.", "The ground state's moments on neptunium are the spins alone, without the orbital moments that spin–orbit coupling brings. The real moments on neptunium, and their order, may be quite different, or they may vanish.", "In our tests on oxides, the gap in r²SCAN with a U missed measured ones by 0.5 eV on average, and was about as often too wide as too narrow.", "With spin–orbit coupling a gap in r²SCAN+U is usually too narrow, so it needn't be nearer the real one than the gap without.", "r²SCAN+U can choose the wrong magnetic order, or give one to a crystal that really has none."], "caution": "Some of these results are doubtful; see the notes after them.", "structure": {"cell": {"a": 9.464, "b": 5.608, "c": 5.525, "beta": 124.75}, "sites": [["Na", "4i", 0.2527, 0, 0.7662], ["Np", "2a", 0, 0, 0], ["V", "2d", 0, 0.5, 0.5], ["O", "4i", 0.2731, 0, 0.3604], ["O", "8j", 0.0471, 0.2509, 0.7966]], "relaxed_in": "r²SCAN+U (U = 1 eV on Np and 1 eV on V)", "starting_structure": "a calculated one from the Alexandria database"}, "values": {"sites": {"Na": {"Vzz_1e21_V_per_m2": -0.66, "asymmetry": 0.17, "Vzz_axis": "towards a neighbouring O", "isotope": "23Na", "quadrupole_coupling_size_MHz": 1.65, "highest_NQR_line_MHz": 0.829}, "Np": {"Vzz_1e21_V_per_m2": null}, "V": {"Vzz_1e21_V_per_m2": -1.94, "asymmetry": 0.03, "isotope": "51V", "quadrupole_coupling_size_MHz": 2.44, "highest_NQR_line_MHz": 0.522}, "O1": {"Vzz_1e21_V_per_m2": 1.86, "asymmetry": 0.23, "isotope": "17O", "quadrupole_coupling_size_MHz": 1.15, "highest_NQR_line_MHz": 0.342}, "O2": {"Vzz_1e21_V_per_m2": 4.86, "asymmetry": 0.4, "isotope": "17O", "quadrupole_coupling_size_MHz": 3.01, "highest_NQR_line_MHz": 0.876}}}, "ground_state": {"method": "r²SCAN+U", "program": "dft", "energy_above_hull_meV_per_atom": 123, "magnetic_order": "antiferromagnetic"}, "notes_on_the_results": {"notes": ["In 10²¹ V/m², Vzz comes out as −2.16 (asymmetry 0.82) at Np. That isn't given as a value, since the f shell may be partly filled, and this calculation can't be relied on for which of its orbitals are filled.", "Where the asymmetry is near 1, Vzz's sign and axis say little.", "The remaining notes are on the crystal's structure and ground state.", "The electrons with a U may settle in several states, and this is the lowest that a search found in this cell."]}, "run_times": {"this_property": ["r²SCAN+U single point with electric field gradients (20 atoms, 192 k-points, spin-polarised): 81 s on 16 vCPUs (Intel Xeon)."]}}